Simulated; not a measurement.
{"material": "Pmmn Cu₃Sn(001) on P6₃/mmc PtSn(10-10)", "family": "joints between two conductors", "design": {"substrate": "PtSn", "film": "Cu3Sn", "fit": 1}, "method": "One abrupt interface between two stoichiometric slabs in vacuum, at 0 K, with the film strained to the substrate. Indices are on the axes of each space group's standard setting. Each crystal was relaxed beforehand in r²SCAN+rVV10 in VASP. The learned potential PET-MAD ranked its faces and endings, and with D3 chose the arrangement, and but for magnetic metals and some other magnets set the film's thinning and inner displacements and each slab's far face, which DFT holds as they are. r²SCAN+rVV10 in our DFT code (PAW, 480 eV, dipole correction) relaxed up to 6 Å on each side of the interface, and the same atoms of each slab alone, for up to three pairs of endings. The values are those of the pair with the highest work of separation less the cost of its two cuts, which is the potential's less what the bare slabs gain in DFT.", "check_against_measurements": {"summary": "The works were compared with published values for 30 pairs. The 6 pairs of solid elements, whose values rest on estimated surface energies, were 0.27 J/m² off (root mean square), but the 24 of a metal on a carbide, nitride or boride, mostly measured as liquid drops and then raised by 28% (the median by which the solid metals' calculated surface energies exceed their liquids' measured surface tensions), were 1.3 J/m² too high on average, and their differences hardly beat predicting none (1.15 against 1.26 J/m²). The work functions of 41 faces, nearly all of elements, were 0.31 eV off, and 0.11 eV too low on average. Works between other compounds, and the distance, are unchecked. About a fifth of the library was added after this comparison: most of its magnets, ordered alloys and semimetals, every crystal of over 24 atoms, and those with Pr, Nd or a noble gas.", "properties": {"work of separation": {"bar": "missed, with an error in a change of 1.18 J/m², against a bar of 0.45 and 1.44 for predicting no change", "least_change_taken_as_resolved": "1.45 J/m²"}, "contact potential": {"bar": "missed, with an error in a change of 0.41 eV, against a bar of 0.30 and 0.82 for predicting no change", "least_change_taken_as_resolved": "0.45 eV"}}}, "warnings": ["Nothing tests how far the two crystals would react in time, or whether this interface could be grown. Other faces, endings or oxygen contents can give very different values."], "substrate": {"formula": "PtSn", "space_group": "P6_3/mmc", "lattice_lengths_A": [4.128, 4.128, 5.466], "face": "(10-10)", "cells_in_the_ending": 1, "outer_planes_before_relaxing": "Sn, Pt₂ at 1.2 Å, Sn at 2.4 Å", "on_the_relaxed_bare_face": "each element's outermost atom lies at a depth of 0.0 Å for Sn and 1.1 Å for Pt", "bare_work_function_eV": 4.53}, "film": {"formula": "Cu3Sn", "space_group": "Pmmn", "lattice_lengths_A": [4.282, 5.459, 4.757], "face": "(001)", "cells_in_the_ending": 1, "outer_planes_before_relaxing": "CuSn, Cu₂ at 0.9 Å, Cu₂ at 2.4 Å", "on_the_relaxed_bare_face": "each element's outermost atom lies at a depth of 0.0 Å for Sn and 0.5 Å for Cu", "note": "The lattice lengths are the unstrained crystal's, and the bare levels the strained film's.", "bare_work_function_eV": 4.69}, "fit": "1 cell of Cu₃Sn(001) on 1 of PtSn(10-10), with [100] along [1-210], in 22.6 Å² and 40 atoms; the film is strained by +0.1% and −3.6% in the plane and +2.3% along its normal", "values": {"work_of_separation_J_per_m2": 2.23, "shortest_distance_across_A": 2.71, "contact_potential_eV": 0.16}, "standard_errors": {}, "definitions": {"work_of_separation_J_per_m2": "The energy to part the interface into two relaxed slabs, with the film still strained.", "shortest_distance_across_A": "The shortest distance between an atom of the substrate and one of the film.", "contact_potential_eV": "The film's work function less the substrate's, on the bare faces that join."}, "search": ["the learned potential PET-MAD, with D3's dispersion, relaxed 32 placings, and has a work of separation of 2.40 J/m² for this one", "PtSn ends, before relaxing and in one cell of its face, in Sn, Pt₂ at 1.2 Å, Sn at 2.4 Å", "Cu₃Sn ends, before relaxing and in one cell of its face, in CuSn, Cu₂ at 0.9 Å, Cu₂ at 2.4 Å"], "other_endings": [], "bonding": "shortest distance across 2.71 Å (Cu–Sn, the film's atom first); contacts within 1.17 times their covalent radii and 0.7 Å of both atoms' shortest: Cu–Sn 17.7 per nm² at 2.71–2.76 Å, Sn–Pt 8.9 per nm² at 2.80 Å", "structure": {"cell_A": [[4.128, 0.0, 0.0], [0.0, 5.466, 0.0], [0.0, 0.0, 40.32]], "symbols": "Sn Pt Pt Sn Sn Pt Pt Sn Sn Pt Pt Sn Sn Pt Pt Sn Sn Cu Cu Cu Cu Cu Cu Sn Sn Cu Cu Cu Cu Cu Cu Sn Sn Cu Cu Cu Cu Cu Cu Sn", "substrate_atoms": 16, "positions_from_the_learned_potential_A": [[4.13, 1.37, 6.52], [2.06, 5.45, 7.58], [2.06, 2.76, 7.57], [4.13, 4.1, 8.71], [2.07, 1.37, 9.91], [4.13, 5.47, 11.09], [4.13, 2.73, 11.09], [2.06, 4.1, 12.26], [0.0, 1.37, 13.45], [2.06, 5.46, 14.63], [2.06, 2.73, 14.63], [0.0, 4.1, 15.8], [2.06, 1.37, 16.99], [4.13, 0.0, 18.18], [4.13, 2.72, 18.18], [2.07, 4.1, 19.3], [2.06, 4.09, 33.8], [2.06, 1.36, 33.38], [4.13, 0.03, 32.82], [4.13, 2.69, 32.81], [2.06, 5.41, 31.31], [2.06, 2.78, 31.31], [4.13, 4.1, 30.68], [4.13, 1.36, 30.37], [2.06, 4.1, 28.9], [2.06, 1.36, 28.67], [4.13, 0.02, 27.97], [4.13, 2.7, 27.97], [2.06, 5.43, 26.48], [2.06, 2.76, 26.47], [0.0, 4.1, 25.81], [0.0, 1.36, 25.57], [2.07, 4.09, 24.07], [2.06, 1.36, 23.85], [0.0, 0.03, 23.17], [0.0, 2.67, 23.16], [2.07, 5.46, 21.68], [2.07, 2.72, 21.68], [0.0, 4.09, 21.05], [0.0, 1.36, 20.64]], "relaxed_positions_A": [[4.13, 1.37, 6.52], [2.06, 5.45, 7.58], [2.06, 2.76, 7.57], [4.13, 4.1, 8.71], [2.07, 1.37, 9.91], [4.13, 5.47, 11.09], [4.13, 2.73, 11.09], [2.06, 4.1, 12.26], [0.0, 1.37, 13.45], [2.06, 5.47, 14.64], [2.06, 2.73, 14.64], [0.0, 4.1, 15.81], [2.06, 1.36, 17.02], [4.13, -0.0, 18.18], [4.13, 2.73, 18.19], [2.06, 4.1, 19.3], [2.06, 4.09, 33.92], [2.06, 1.36, 33.5], [4.13, 0.03, 32.93], [4.13, 2.69, 32.93], [2.06, 5.41, 31.43], [2.06, 2.77, 31.42], [4.13, 4.09, 30.79], [4.13, 1.36, 30.49], [2.06, 4.09, 29.02], [2.06, 1.36, 28.78], [4.13, 0.02, 28.09], [4.13, 2.7, 28.09], [2.06, 5.43, 26.59], [2.06, 2.75, 26.59], [0.0, 4.09, 25.93], [0.0, 1.36, 25.63], [2.06, 4.09, 24.14], [2.06, 1.36, 23.86], [0.0, 0.04, 23.17], [0.0, 2.68, 23.17], [2.06, 5.46, 21.69], [2.06, 2.73, 21.69], [0.0, 4.09, 21.05], [0.0, 1.36, 20.64]], "largest_force_eV_per_A": 0.022}, "run_times": ["structure search with the learned potential PET-MAD and D3 (40 atoms): 76 s on 16 vCPUs (AMD EPYC).", "r²SCAN+rVV10 relaxation of a slab in our DFT code, 3 runs (16 to 40 atoms): 26 to 104 s each on 16 vCPUs (AMD EPYC, Intel Xeon).", "r²SCAN+rVV10 single point of a slab in our DFT code, 3 runs (16 to 40 atoms): 14 to 87 s each on 16 vCPUs (AMD EPYC)."]}